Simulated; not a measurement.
{"formula": "YbBe2H6", "space_group": "P-1", "property": "electric field gradients and quadrupole couplings", "method": {"name": "r²SCAN", "program": "dft", "known_error": "In our tests on 74 crystals, 83 quadrupole couplings of various elements lay typically 10% from the measured ones, and within 25% four times in five, though small ones can be far off."}, "notes": ["The gradients are for atoms at rest. Vzz is the tensor's principal value of largest size. A coupling is the size of eQVzz/h, for the isotope's tabulated quadrupole moment Q (Stone, IAEA, INDC(NDS)-0833, 2021). A site's number counts its element's sites in the structure's order.", "Spin–orbit coupling is left out, which can move the gradients at and beside Yb. In our tests it moved some heavy elements' by next to nothing, and Bi's in Bi₂Se₃ by over half.", "Our tests had no ²H.", "The remaining notes are on the crystal's structure and ground state.", "r²SCAN binds trivalent Yb too weakly, by about 0.6 eV for each Yb atom beyond its usual error, and divalent YbCl₂ by 0.4, in our tests against measurement."], "caution": "The crystal's structure or ground state is in some doubt; see the notes after the results.", "structure": {"cell": {"a": 4.311, "b": 4.037, "c": 5.443, "alpha": 88.42, "beta": 73.26, "gamma": 69.36}, "sites": [["Yb", "1a", 0, 0, 0], ["Be", "2i", 0.4081, 0.371, 0.6537], ["H", "2i", 0.0469, 0.4639, 0.759], ["H", "2i", 0.4316, 0.8333, 0.1756], ["H", "2i", 0.4474, 0.7219, 0.6259]], "relaxed_in": "r²SCAN", "starting_structure": "a calculated one from the Alexandria database"}, "values": {"sites": {"Yb": {"Vzz_1e21_V_per_m2": null}, "Be": {"Vzz_1e21_V_per_m2": 0.61, "asymmetry": 0.19, "Vzz_axis": "at 87° to the line to its nearest atom, an H", "isotope": "9Be", "quadrupole_coupling_size_MHz": 0.783, "highest_NQR_line_MHz": 0.394}, "H1": {"Vzz_1e21_V_per_m2": 0.82, "asymmetry": 0.34, "isotope": "2H", "quadrupole_coupling_size_MHz": 0.056, "highest_NQR_line_MHz": 0.047}, "H2": {"Vzz_1e21_V_per_m2": 1.22, "asymmetry": 0.13, "isotope": "2H", "quadrupole_coupling_size_MHz": 0.084, "highest_NQR_line_MHz": 0.066}, "H3": {"Vzz_1e21_V_per_m2": -0.84, "asymmetry": 0.47, "isotope": "2H", "quadrupole_coupling_size_MHz": 0.058, "highest_NQR_line_MHz": 0.05}}}, "ground_state": {"method": "r²SCAN", "program": "dft", "energy_above_hull_meV_per_atom": 77, "magnetic_order": "none"}, "notes_on_the_results": {"notes": ["In 10²¹ V/m², Vzz comes out as +10.8 (asymmetry 0.58) at Yb. That isn't given as a value, since the f shell may be partly filled, and this calculation can't be relied on for which of its orbitals are filled.", "At H1, H2 and H3, a coarser mesh of k-points may change the gradient by up to a quarter, or by 0.04 × 10²¹ V/m² where it is small.", "The remaining notes are on the crystal's structure and ground state.", "r²SCAN puts ytterbium's filled 4f states too high, which often closes a gap. In that functional the crystal's electrons nearly fill whole bands, so the real one may well be a semiconductor.", "Spin–orbit coupling takes the ground state's density of states at the Fermi level from 0.05 to 0.97 per eV per atom. So large a change may come from a sharp peak, and is then unreliable."]}, "run_times": {"this_property": ["r²SCAN single point with electric field gradients, 2 runs (9 atoms): 33 s (2,240 k-points) and 41 s (4,680 k-points) on 16 vCPUs (Intel Xeon)."]}}